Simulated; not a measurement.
{"fragment": "CoCp2", "formula": "CoC10H10", "covered_by": "H*, 16 in the cell, or 10.2 a nm²", "abbreviations": {"Cp": "cyclopentadienyl, C5H5"}, "face": "CoSi(100)", "about": "Part of a network of reactions for the thermal atomic layer deposition of CoSi on itself. The slab was cut from the crystal at rev-vdW-DF2's lattice (a = 4.419 Å), and is 7.5 Å thick, with its lowest 50% of atoms held and Co and Si outermost. In rev-vdW-DF2 it had the lowest surface energy, by only 1 to 3%, of 29 endings of 6 low-index faces that aren't polar, each in its smallest cell, at chemical potentials midway between those of the film's equilibria with its two neighbouring solids. In rev-vdW-DF2's tests of this slab with Cl, CO and an adatom, a finer k-mesh than the energies' moved an energy of adsorption by up to 0.008 eV (0.5%), a wider cell (where the site was the same) by 0.005 eV (0.3%), and more held layers by 0.01 eV (0.7%), where the percentages are of those energies' mean size. The clean slab has no moment in rev-vdW-DF2, but r²SCAN+rVV10 has a magnetic state that is 20 meV an atom lower, which isn't used.", "method": "Plane-wave PAW DFT in our DFT code. rev-vdW-DF2 made the structures and vibrations, from starts that learned potentials proposed, and r²SCAN+rVV10, optB88-vdW and RPBE are single points on those structures. optB88-vdW is close kin to rev-vdW-DF2, so their agreement shows little. RPBE has no dispersion, so it binds large fragments too weakly, to the slab and to each other. A star marks what is adsorbed. Energies are electronic, with no zero-point energy unless they say so. PET-MAD ran with D3 dispersion. The slab is Co64Si64, with its lowest 64 atoms held, in a cell of 1.56 nm² by 27.5 Å, with a dipole correction. Its k-mesh is 2×2 shifted for structures and 2×2 shifted for energies, which are extrapolated from a Gaussian smearing of 0.2 eV. Each energy had a search for lower electronic states. rev-vdW-DF2's also tested for a magnet, and the other methods have spin only where it found one. In a bond or a structure the slab's atoms are marked (s) and the layer's (l), and z is from the slab's highest atom under the layer alone. Atoms count as bonded within 1.22 times the sum of their covalent radii plus 0.1 Å, and hollows of different stacking aren't told apart. Wavenumbers are with the slab held still, so by the reduced mass the stretch of a bond to one of its atoms is too low, by up to about half where that atom is much the lighter. The layer is held still too, so the stretch of a heavy atom's bond to one of its light atoms can be several times too low. The layer's copies are spectators, and whatever the equation names is added to them. Every structure has that same count, which stay whole on the slab but are arranged anew, and its energy is taken against the layer alone, as its own search arranged it, which needn't be the lowest way. What is added can squeeze the spectators into the rest of a small cell, which can cost more than on a wide face at this coverage. Only a metal atom that is added, bare or in a complex, may bond to spectators, and not if one of its ligands is their like. Any other bond to one counts as another species, and so as another step. Whether such a layer would form, or last at a process's temperature, isn't tested here.", "the_layer_alone_in_rev-vdW-DF2": {"copies_by_their_bonds": {"H to 1 Co": 8, "H to 1 Co and 1 Si": 8}}, "known_errors": ["Against 9 binding energies of H, O and small molecules on Ru, Rh and Ir, derived from measurements, the mean absolute error was 0.33 eV (29% of the mean size) in rev-vdW-DF2, 0.49 (43%) in r²SCAN+rVV10, 0.33 (29%) in optB88-vdW and 0.29 (25%) in RPBE. In rev-vdW-DF2, all of them were too strong. RPBE's error is mostly that of NH₃ and two alkanes, which it binds too weakly or not at all. In rev-vdW-DF2, 7 differences between them of over 0.2 eV (0.61 on average) were 25% off, and 100% had the right sign. So rev-vdW-DF2 missed our pass mark (0.2 eV and 25%, with differences under 50% off and 85% right in sign). Trends between faces are barely tested. No measured case had a halogen, a precursor or a large ligand, or was on Mo or a compound.", "In all 26 whole reactions that were checked against tabulated enthalpies (of metal halides, carbonyls and RuO₄), all four methods put the way from the gaseous precursor to the film too far uphill, by a mean 1.6 to 1.9 eV a molecule (47% to 57% of the mean size). Their spread doesn't show this error, and how it's shared among the steps is unknown.", "That check is of clean faces. Among spectators only two values were checked, water's binding among O on Ru and CO's barrier to burning among O on Rh (with 0.44 of a layer, against the measured 0.5), and the mean absolute error was 0.18 eV (20% of the mean size) in rev-vdW-DF2, 0.33 (37%) in r²SCAN+rVV10, 0.18 (21%) in optB88-vdW and 0.27 (30%) in RPBE. These are too few for a pass.", "A lower arrangement may exist. A fragment that is no step's reactant has seldom had such a start.", "Of 161 random states and tops on covered faces, a search twice as long from another seed found one lower by over 0.1 eV for 29 (18%), by 1.12 eV at most, and only a higher one for 25. It found one for 1 of the 2 that had none.", "In 14 random cases with no spin in the narrower cells, VASP's r²SCAN+rVV10 gave the saddles' heights over their two ends within 0.008 eV of this program's on average (1.0% of their mean size), and 0.04 eV at worst."], "search": "The learned potential PET-MAD relaxed 56 starts, and then 32 changes to the lowest. The starts brought the free molecule down onto the layer or into a hole in it, or took its poses from the clean face, so a lower form may lie behind a barrier. Some were set aside, as two spectators came within bonding distance (2 starts). Another learned potential relaxed the lowest again. DFT relaxed 4 of the proposed structures.", "reaction": "CoCp2(g) → CoCp2*", "its_energy_eV": {"covered": {"rev-vdW-DF2": -1.22, "r²SCAN+rVV10": -1.16, "optB88-vdW": -1.32, "RPBE": -0.33, "range": "0.99 eV, 98% of their mean size (0.16 eV without RPBE)", "signs": "agree"}, "clean": {"rev-vdW-DF2": -1.41, "r²SCAN+rVV10": -1.33, "optB88-vdW": -1.4, "RPBE": -0.28}}, "rise_from_the_clean_face_eV": {"rev-vdW-DF2": 0.18, "r²SCAN+rVV10": 0.17, "optB88-vdW": 0.08, "RPBE": -0.06, "range": "0.24 eV, 196% of their mean size (0.10 eV without RPBE)", "signs": "differ, but only by RPBE's"}, "in_rev-vdW-DF2": {"bonded": "it lies clear of the slab", "bonded_on_the_clean_face": "C to 1 Co (×2)", "bonds_to_the_slab_Å": "none, and the nearest contact is 2.82 Å", "own_bonds_Å": {"Co1–C2": 2.05, "Co1–C4": 2.04, "C2–C4": 1.43, "Co1–C6": 2.05, "C4–C6": 1.43, "Co1–C8": 2.06, "C6–C8": 1.43, "Co1–C10": 2.06, "C2–C10": 1.43, "C8–C10": 1.43, "Co1–C12": 2.05, "Co1–C14": 2.06, "C12–C14": 1.43, "Co1–C16": 2.06, "C14–C16": 1.43, "Co1–C18": 2.05, "C16–C18": 1.43, "Co1–C20": 2.04, "C12–C20": 1.43, "C18–C20": 1.43}, "bader_charge_e": 0.58, "bader_charges_e": {"Co1": 0.72, "C2": -0.09, "C4": -0.1, "C6": -0.1, "C8": -0.09, "C10": -0.09, "C12": -0.09, "C14": -0.09, "C16": -0.09, "C18": -0.1, "C20": -0.1}, "work_function_eV": {"the_layer_alone": 4.95, "with_it": 3.14}, "moment_of_the_cell_μB": 0.26, "wavenumbers_cm-1": "24 35 43 54 58 77 93 158 164 295 337 341 347 364 424 429 468 570 575 775 778 808 812 817 819 826 832 850 854 893 894 909 910 992 997 998 1003 1032 1037 1041 1049 1110 1114 1242 1246 1316 1321 1331 1332 1402 1405 1405 1408 3102 3108 3129 3131 3136 3137 3144 3144 3153 3153", "to_the_nearest_spectators_Å": ["H15–H(l) 2.06", "H17–H(l) 2.33", "H11–H(l) 2.48"], "structure_Å": "Co1 0.00 0.00 4.40; C2 -0.08 -2.03 4.08; H3 -0.98 -2.58 3.84; C4 0.42 -1.74 5.39; H5 -0.03 -2.04 6.33; C6 1.61 -0.94 5.24; H7 2.21 -0.54 6.05; C8 1.84 -0.75 3.85; H9 2.64 -0.16 3.40; C10 0.79 -1.41 3.13; H11 0.65 -1.42 2.05; C12 -1.93 0.71 4.28; H13 -2.81 0.08 4.14; C14 -1.13 1.27 3.24; H15 -1.30 1.13 2.17; C16 -0.04 1.98 3.83; H17 0.75 2.48 3.28; C18 -0.16 1.85 5.25; H19 0.52 2.26 5.99; C20 -1.33 1.06 5.53; H21 -1.68 0.77 6.52; H(l) -1.60 -0.72 1.30; H(l) 1.83 2.52 1.22; H(l) 1.79 0.58 1.12"}, "notes": ["CoCp2* is bound differently on the clean face (C to 1 Co (×2)), so the two faces' values are of unlike states."], "doubts": ["Some of these results are doubtful; see the notes after them."], "notes_on_the_results": {"doubts": ["CoCp2* has a moment, but r²SCAN+rVV10 would make the whole slab a magnet. So that method ran without spin, and its energy includes rev-vdW-DF2's change with spin, of -0.01 eV.", "CoCp2* has no bond to the surface, but a Bader charge of +0.58 e in rev-vdW-DF2. The energy of such a transfer of charge depends on the cell's area, and these functionals tend to overstate it.", "CoCp2* on the clean face has a moment, but r²SCAN+rVV10 would make the whole slab a magnet. So that method ran without spin, and its energy includes rev-vdW-DF2's change with spin, of -0.00 eV."]}, "run_times": ["a search for a fragment's layers with the learned potential PET-MAD (165 atoms): 6,448 s on 16 vCPUs (Intel Xeon).", "anneals by molecular dynamics, and relaxations with a learned potential, and not DFT (144 atoms): 47 s on one shared H100.", "relaxations with a learned potential, and not DFT, 2 runs (144 to 165 atoms): 1 to 4 s each on one shared H100.", "rev-vdW-DF2 relaxation of a slab in our DFT code, 8 runs (144 to 165 atoms): 123 to 2,196 s each on 16 vCPUs (AMD EPYC, Intel Xeon).", "rev-vdW-DF2 single point on a slab in our DFT code, with a search for lower electronic states, 5 runs (144 to 165 atoms): 45 to 5,739 s each on 16 vCPUs (AMD EPYC, Intel Xeon).", "a search for a fragment's poses with the learned potential PET-MAD (149 atoms): 1,443 s on 16 vCPUs (AMD EPYC).", "a search for a fragment's poses among spectators with the learned potential PET-MAD (165 atoms): 752 s on 16 vCPUs (Intel Xeon).", "r²SCAN+rVV10 single point on a slab in our DFT code, with a search for lower electronic states, 2 runs (144 to 165 atoms): 218 to 508 s each on 16 vCPUs (AMD EPYC, Intel Xeon).", "optB88-vdW single point on a slab in our DFT code, with a search for lower electronic states, 2 runs (144 to 165 atoms): 55 to 1,469 s each on 16 vCPUs (AMD EPYC, Intel Xeon).", "RPBE single point on a slab in our DFT code, with a search for lower electronic states, 2 runs (144 to 165 atoms): 41 to 528 s each on 16 vCPUs (AMD EPYC).", "rev-vdW-DF2 force constants of an adsorbate by finite differences in our DFT code, 4 runs (165 atoms): 2,515 to 7,531 s each on 16 vCPUs (AMD EPYC, Intel Xeon)."]}